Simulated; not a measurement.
{"formula": "CrFeCoGe", "space_group": "Imm2", "property": "a calculation that gave no result", "of": {"calculation": "a slab", "settings": {"faces": 3, "most_electrons": 2100, "hybrid_electrons": 1200, "states": true, "thickness": 12, "hybrid": false}, "face": "(0 1 1)", "cut": "2 of 3"}, "method": {"name": "a slab, for the crystal as relaxed in r²SCAN", "program": "dft"}, "notes": ["Those differ slightly, which adds to the error of any difference between the runs, and can by itself fail a check.", "The remaining notes are on the crystal's structure and ground state.", "r²SCAN puts the magnetic metals Cr, Fe and Co too low in energy beside many of their compounds, so one that has been made can seem unstable, most of all where that element is among its competing phases.", "r²SCAN can give a metal moments that are too large, or that the real one lacks, and can choose the wrong order."], "caution": "The crystal's structure or ground state is in some doubt; see the notes after the results.", "structure": {"cell": {"a": 3.927, "b": 3.932, "c": 6.109}, "sites": [["Cr", "2a", 0, 0, 0], ["Fe", "2b", 0, 0.5, 0.2629], ["Co", "2b", 0, 0.5, 0.7514], ["Ge", "2a", 0, 0, 0.5062]], "relaxed_in": "r²SCAN", "starting_structure": "a calculated one from the Materials Cloud three-dimensional crystals database, as copied in the data set Massive Atomic Diversity"}, "ground_state": {"method": "r²SCAN", "program": "dft", "energy_above_hull_meV_per_atom": 166, "magnetic_order": "antiferromagnetic"}, "notes_on_the_results": {"notes": ["The slab of (0 1 1) gave no values. A run needed more time or memory than it was given.", "The remaining notes are on the crystal's structure and ground state.", "The crystal's relaxation began in space group F-43m with 4 atoms in the primitive cell, and didn't keep that symmetry.", "Against the structure on which the magnetic orders were first compared, the lowest one's relaxation strains the crystal by up to 7.4% and shifts atoms by up to 0.04 Å."]}, "run_times": {"this_calculation": ["The learned potential PET-OMat, first guess at the structure, which DFT may not use (8 atoms): 9 s on 4 vCPUs (AMD EPYC).", "The learned potential PET-OMat, screening and relaxations of candidate slabs, 4 runs (at most 96 atoms): from 23 s (1 face) to 1.7 min (13 faces) on 16 vCPUs, summing to 3.7 min.", "r²SCAN relaxation in a fixed cell, 3 runs (spin-polarised, cell with vacuum): from 2.5 min (32 atoms, 50 k-points, 6 steps) to 6.1 min (32 atoms, 50 k-points, 8 steps) on 16 vCPUs (AMD EPYC), summing to 11 min.", "r²SCAN single point, 8 runs (spin-polarised): from 27 s (8 atoms, 2,142 k-points) to 4.1 min (32 atoms, 112 k-points, cell with vacuum) on 16 vCPUs (AMD EPYC), summing to 19 min.", "r²SCAN relaxation in a fixed cell, with its SCF unconverged, 3 runs (spin-polarised, cell with vacuum): from 21 min (32 atoms, 50 k-points) to 2.6 h (64 atoms, 25 k-points) on 16 vCPUs (AMD EPYC), summing to 4.5 h.", "r²SCAN relaxation in a fixed cell, out of memory (64 atoms, 25 k-points, spin-polarised, cell with vacuum): 9 s on 32 vCPUs (AMD EPYC).", "r²SCAN relaxation in a fixed cell (32 atoms, 50 k-points, spin-polarised, cell with vacuum, 6 steps): 65 min on 32 vCPUs (AMD EPYC).", "r²SCAN relaxation in a fixed cell (32 atoms, 50 k-points, spin-polarised, cell with vacuum, 10 steps): 54 min on 16 vCPUs (AMD EPYC).", "Together these used 130 vCPU-hours."]}}